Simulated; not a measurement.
{"formula": "Cu7PSe6", "space_group": "Pna2_1", "property": "effective masses", "method": {"name": "r²SCAN without spin–orbit coupling or phonons, as the bare bands' conductivity masses, averaged over each edge's carriers at 300 K", "program": "The DFT code and BoltzTraP2 26.3.1"}, "notes": ["A carrier's mass is the harmonic mean over directions.", "The distance to the next band is the least at one k-point, among the states within 0.1 eV of the edge.", "The remaining notes are on the crystal's structure and ground state.", "r²SCAN puts Cu's and Ag's filled d levels too high, so such a compound's gap is typically 0.6 to 1.1 eV too narrow, and can close."], "caution": "Some of these results are doubtful; see the notes after them.", "values": {"electron_mass_mₑ": 0.56, "electron_masses_by_direction_mₑ": {"along b": 0.44, "along c": 0.61, "along a": 0.68}, "electron_density_of_states_mass_mₑ": 0.53, "effective_density_of_conduction_states_at_300_K_per_cm3": 9.6e+18, "conduction_bottom_at": "Γ", "distance_to_the_next_conduction_band_eV": 0.39, "hole_mass_mₑ": 2.5, "hole_masses_by_direction_mₑ": {"along b": 2.1, "along c": 2.5, "along a": 2.9}, "hole_density_of_states_mass_mₑ": 4.7, "effective_density_of_valence_states_at_300_K_per_cm3": 2.5e+20, "valence_top_at": "Γ", "distance_to_the_next_valence_band_eV": 0.0}, "structure": {"cell": {"a": 14.366, "b": 7.136, "c": 10.059}, "sites": [["Cu", "4a", 0.0391, 0.073, 0], ["Cu", "4a", 0.0585, 0.4499, 0.3356], ["Cu", "4a", 0.1168, 0.7088, 0.1833], ["Cu", "4a", 0.152, 0.0264, 0.2825], ["Cu", "4a", 0.2138, 0.7242, 0.6672], ["Cu", "4a", 0.2317, 0.411, 0.9656], ["Cu", "4a", 0.2342, 0.5446, 0.4261], ["P", "4a", 0.1272, 0.2479, 0.6676], ["Se", "4a", 0.0076, 0.2489, 0.5274], ["Se", "4a", 0.1113, 0.7672, 0.4202], ["Se", "4a", 0.12, 0.506, 0.7912], ["Se", "4a", 0.1287, 0.9947, 0.7937], ["Se", "4a", 0.1217, 0.2815, 0.1459], ["Se", "4a", 0.2531, 0.2467, 0.5397]], "relaxed_in": "r²SCAN", "starting_structure": "a measured one from the Crystallography Open Database"}, "ground_state": {"method": "r²SCAN", "program": "dft", "energy_above_hull_meV_per_atom": 66, "magnetic_order": "none"}, "notes_on_the_results": {"notes": ["Two bands meet at the valence top, to within 5 meV.", "The gap of these bands, 0.23 eV, is well under HSE06's with spin–orbit coupling, 0.72, so their edges may be other states than the real ones, or have other shapes.", "The remaining notes are on the crystal's structure and ground state.", "Learned potentials relaxed some other structures of this formula and put them higher, and DFT didn't calculate them, so one may still be lower."], "on_the_method": {"known_error": "These bands' gap is far from HSE06's, which our tests don't cover, and a light band's mass can then be off by a factor of two or more."}}, "run_times": {"this_property": ["r²SCAN single point with band energies, 8 runs (56 atoms, 45 k-points): from 94 s (bands at 16 k-points) to 12 min (bands at 242 k-points) on 16 vCPUs (AMD EPYC), summing to 59 min.", "BoltzTraP2, band interpolation and Boltzmann transport (56 atoms, 14 bands, 497 irreducible k-points): 6 s on 4 vCPUs (Intel Xeon).", "Together these used 16 vCPU-hours."]}}